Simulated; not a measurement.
{"formula": "BaScOsO6", "space_group": "P312", "property": "Bader charges", "method": {"name": "r²SCAN, with Bader's analysis of the density", "program": "our DFT code", "known_error": "In our tests on over 100 crystals, our DFT code's and VASP's mean charges of an element differed by 0.01 e in the median, and by about 0.3 e at most, in perchlorates, where our DFT code's match a calculation with all the electrons."}, "notes": ["A Bader charge is not an oxidation state: in a salt it's usually smaller, and in an alloy it also counts how the atoms share the space.", "Our own script averages the atoms' charges, and gives any maximum of the density on a bond between two like atoms of a non-metal or metalloid to those atoms.", "Electrons between the atoms, as in an electride, count as an atom's unless the density has a maximum there.", "The values leave out spin–orbit coupling.", "The remaining notes are on the crystal's structure and ground state.", "Without a U, r²SCAN can turn an insulating oxide or halide with moments into a metal.", "The magnetic orders were compared without spin–orbit coupling, which is strong on Os, and can change which is lowest.", "r²SCAN can give a metal moments that are too large, or that the real one lacks, and can choose the wrong order."], "caution": "The crystal's structure or ground state is in some doubt; see the notes after the results.", "values": {"mean_charges_e": {"Ba": 1.71, "Sc": 2.1, "Os": 2.77, "O": -1.1}, "mean_basin_volumes_Å3": {"Ba": 26.0, "Sc": 8.4, "Os": 9.5, "O": 15.9}}, "structure": {"cell": {"a": 5.348, "c": 5.632}, "sites": [["Ba", "1a", 0, 0, 0], ["Sc", "1d", "1/3", "2/3", 0.5], ["Os", "1f", "2/3", "1/3", 0.5], ["O", "6l", 0.3997, 0.028, 0.6924]], "relaxed_in": "r²SCAN", "starting_structure": "a calculated one from the Alexandria database"}, "ground_state": {"method": "r²SCAN", "program": "our DFT code", "energy_above_hull_meV_per_atom": 53, "magnetic_order": "ferromagnetic", "kind_of_order_is_decided_in_this_method": false}, "notes_on_the_results": {"notes": ["The remaining notes are on the crystal's structure and ground state.", "The magnetic order is undecided, since the lowest states are too close to rank with confidence.", "The Os ions lie on a symmetry axis and, by a rough count from the net moment, may have their d level partly filled. Uniform strains that split it led to no clearly lower state, but no run started from a Jahn–Teller distortion that alternates from ion to ion. So r²SCAN could have missed a gap that needs such a distortion, or an order of the orbitals or charges."]}, "run_times": {"this_property": ["Our DFT code, r²SCAN single point with Bader charges (9 atoms, 768 k-points, spin-polarised): 13 s on 16 vCPUs (AMD EPYC)."]}}